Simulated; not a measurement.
{"formula": "Ti2VIr", "space_group": "P4/mmm", "property": "optical response and colour of a metal", "method": {"name": "r²SCAN", "program": "dft", "known_error": "In our tests on 21 metals, its reflectance near 633 nm missed the measured one by 4 percentage points in the median, but by 19 to 28 in copper, TiN and AuAl₂, and in an earlier test by 38 in VN."}, "notes": ["The spectrum is that of independent particles, without local fields or spin–orbit coupling. The free electrons' damping isn't calculated, but taken as 0.1 eV. The transitions between bands are smeared by 0.1 eV, and their lifetimes, which would smooth peaks and dips, are left out.", "A reflectance is a flat surface's at normal incidence, and the colour is that of its mirror reflection in daylight. They and ε are means over polarisations. The film is free-standing and has that mean ε, and the sunlight is AM1.5G. The sphere is far smaller than the wavelength, and a value for a range is a mean over photon energy. The dip is the lowest clear local minimum from 390 to 750 nm, and its place is only rough.", "These are the figures of the magnetic order that is given, and can change much with that order. The plasma energy and colour can be far off if the moments are false.", "The lowest plasmon is taken as the first energy at which ε₁ rises through zero with an ε₂ under 2, or under 5 if that zero is sharp. The strongest peak of energy loss can lie far higher. Over 8 eV ε₁ often grazes zero, so the plasmon can be many eV wide, and another zero could have counted. Its energy hasn't been tested against measurement.", "The remaining notes are on the crystal's structure and ground state.", "r²SCAN can give a metal moments that are too large, or that the real one lacks, and can choose the wrong order."], "structure": {"cell": {"a": 3.077, "c": 6.347}, "sites": [["Ti", "2g", 0, 0, 0.2518], ["V", "1c", 0.5, 0.5, 0], ["Ir", "1d", 0.5, 0.5, 0.5]], "relaxed_in": "r²SCAN", "starting_structure": "a calculated one from the Alexandria database"}, "values": {"unscreened_plasma_energy_of_free_electrons_eV": 3.3, "least_unscreened_plasma_energy_over_polarisations_eV": 3.24, "polarisation_of_plasmon_and_onset": "none, as they are those of the mean ε", "lowest_plasmon_eV": 13.94, "interband_onset_eV": null, "reflectance_percent": {"450 nm": 48, "550 nm": 53, "633 nm": 58, "650 nm": 59}, "permittivity_at_633_nm": {"ε1": 0.6, "ε2": 24}, "dip_in_reflectance": {"wavelength_nm": 440, "reflectance_percent": 48}, "interband_ε2": {"0.5 eV": 63, "0.75 eV": 42, "1 eV": 37, "1.25 eV": 36, "1.5 eV": 36, "2 eV": 23, "3 eV": 20, "5 eV": 12}, "colour_CIELAB": {"L*": 78, "a*": 2, "b*": 5, "C*": 5}, "sunlight_absorbed_by_an_opaque_piece_percent": 42, "daylight_through_a_10_nm_film_percent": 21, "width_of_hyperbolic_range_eV": 0.0, "absorption_of_a_small_sphere_in_water_um2_per_um3": {"400 to 700 nm": 11, "700 to 1350 nm": 3.8}, "mean_interband_ε2_from_800_to_2500_nm": 40}, "ground_state": {"method": "r²SCAN", "program": "dft", "energy_above_hull_meV_per_atom": 80, "magnetic_order": "antiferromagnetic"}, "notes_on_the_results": {"notes": ["The free electrons' plasma energy is 3.30 eV (3.3 across c and 3.2 along c). The mean ε₁ first rises through zero at 0.76 eV, but with an ε₂ of 44 that is too damped to count as a plasmon. The lowest zero that is sharp, or has little loss, is the plasmon at 13.94 eV.", "Up to 8 eV, the mean ε₂ of the transitions between bands has a local peak of 24 at 3.7 eV. It is already over 1 at 0.3 eV, the lowest energy that is looked at, so no onset is given. A clear window, in which it stays under 1 just above the plasmon, is looked for only where the plasmon lies under 5 eV.", "At 633 nm, by axis, ε is −5.9 + 24i across c and 14 + 24i along c. Depending on the polarisation, it reflects 61% across c and 52% along c, a contrast of 10 points by the unrounded values.", "The absorption of a small sphere of it in water has no strong, clear peak between 0.5 and 5 eV, but rises to 42 μm² per μm³ by 5 eV. The sphere's plasmon needs ε₁ near −3.5 and a small ε₂.", "From 1.56 eV to 2.22 eV, ε₁ is negative for one polarisation and positive for another, and that is the widest of several such stretches. But to count as hyperbolic it has to be larger in size than ε₂ in both, and no such range is 0.05 eV wide. Within that stretch it comes nearest at 1.96 eV, where ε is −5.9 + 24i across c and 14 + 24i along c.", "The remaining notes are on the crystal's structure and ground state.", "The crystal lies 80 meV per atom above another structure of this formula, one from the Materials Project in space group Fm-3m."]}, "run_times": {"this_property": ["r²SCAN single point with independent-particle optics (8 atoms, 720 k-points, 180-point k-mesh for the optics, 133 bands, k·p interpolation between the k-points, spin-polarised): 3.2 min on 4 vCPUs (Intel Xeon)."]}}